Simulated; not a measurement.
{"formula": "Th2NiB10", "space_group": "Pbam", "property": "Bader charges", "method": {"name": "r²SCAN, with Bader's analysis of the density", "program": "our DFT code", "known_error": "In our tests on over 100 crystals, our DFT code's and VASP's mean charges of an element differed by 0.01 e in the median, and by about 0.3 e at most, in perchlorates, where our DFT code's match a calculation with all the electrons."}, "notes": ["Sites are numbered by element in the order of the structure's list, and are given only where an element's atoms differ by 0.05 e or more.", "A Bader charge is not an oxidation state: in a salt it's usually smaller, and in an alloy it also counts how the atoms share the space.", "Our own script averages the atoms' charges, and gives any maximum of the density on a bond between two like atoms of a non-metal or metalloid to those atoms.", "Electrons between the atoms, as in an electride, count as an atom's unless the density has a maximum there.", "The values leave out spin–orbit coupling."], "values": {"mean_charges_e": {"Th": 2.05, "Ni": -0.07, "B": -0.4}, "charges_of_unlike_sites_e": {"B1": -0.38, "B2": -0.43, "B3": -0.45, "B4": -0.38}, "mean_basin_volumes_Å3": {"Th": 19.2, "Ni": 10.8, "B": 8.3}}, "structure": {"cell": {"a": 5.641, "b": 11.2, "c": 4.178}, "sites": [["Th", "4g", 0.1938, 0.3639, 0], ["Ni", "2b", 0, 0, 0.5], ["B", "4h", 0.0351, 0.1882, 0.5], ["B", "4h", 0.1254, 0.5405, 0.5], ["B", "4h", 0.1534, 0.697, 0.5], ["B", "8i", 0.2005, 0.1135, 0.2001]], "relaxed_in": "r²SCAN", "starting_structure": "a measured one from the Crystallography Open Database"}, "ground_state": {"method": "r²SCAN", "program": "our DFT code", "energy_above_hull_meV_per_atom": 0, "magnetic_order": "none"}, "run_times": {"this_property": ["Our DFT code, r²SCAN single point with Bader charges (26 atoms, 378 k-points): 21 s on 16 vCPUs (AMD EPYC)."]}}